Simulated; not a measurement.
{"material": "amorphous SiO₂/largely crystalline HfO₂ with an oxide layer of 75% Al and 25% Sn", "family": "dipole layers between amorphous silica and largely crystalline hafnia", "design": {"dopant": "Sn", "codopant": "Al", "share": 75}, "added_cations_1e14_per_cm2": {"Al": 5.44, "Sn": 1.81}, "method": "Learned potentials made this structure. NEP89 quenched the two films, and PET-MAD relaxed them, and then, with every mass set to 25 u, melted the middle of the stack at 5000 K, held it at 3200 K for 4.5 ps, cooled it to 1400 K in 9 ps and then to 100 K, and relaxed it. r²SCAN at 500 eV (PAW, Γ point, dipole correction) then relaxed it for up to 12 steps, towards 0.12 eV/Å. Atoms tagged 0 stayed where the potentials put them, and those tagged 2 moved as one body. The undoped stacks' and crystalline oxides' values were calculated beforehand in the DFT code, with the same PAW files. A threshold shift is the vacuum step of a blank, which is the same stack with a layer of HfO₂, less this stack's.", "check_against_measurements": "This method missed its check: for six elements, differences between mean shifts were 0.32 V off, where 0.25 was allowed and predicting no change gives 0.44. That supports a large change's direction, and not its size. The other quantities are unchecked. Measured with Al alone, in other stacks: +40 mV for each 10¹⁴/cm² (Suarez-Segovia et al., IEEE Electron Device Letters), and +0.12 V for 0.56 nm of its oxide (Zheng et al., IEEE Transactions on Electron Devices, 2022). No measured shift was compared for Sn.", "limits": "There is no silicon channel, gate metal or fixed charge, and the layer was put at the interface by hand. The potentials have no explicit long-range electrostatics. PET-MAD's energies favour large dipoles more than r²SCAN's do, so it probably exaggerates differences between layers. The slab's free faces can set its gap. The melt's height is fixed by an assumed volume for each oxide, which the added thickness mostly repeats.", "note": "This is one small glass. Its step scatters from glass to glass by 0.6 to 1.2 V, depending on the layer, so only the mean of many is a prediction. A state's shares are as the DFT code divides it among the atoms, and another division would give other shares.", "zero_of_the_shifts": "The blank only adds HfO₂ to HfO₂, which should shift nothing, yet its vacuum step lies 0.26 ± 0.05 V from that of the stack with no layer, for an unknown cause. So the zero of these shifts is unsure by about that much, and those from the blank were mostly more negative than the measured ones. This layer's mean shift is negative from the blank and positive from the stack with no layer, so the calculation doesn't show which way it moves a threshold.", "threshold_shift_of_all_cells_V": {"mean": -0.05, "standard_error": 0.076, "cells": 117, "mean_from_the_stack_with_no_layer": 0.253}, "r2SCAN": {"vacuum_step_hafnia_less_silica_eV": -2.276, "slab_gap_eV": 3.715, "highest_filled_state_shares": {"O": 0.95, "Si": 0.03, "Hf": 0.01, "Sn": 0.0, "Al": 0.01}, "lowest_empty_state_shares": {"O": 0.38, "Si": 0.0, "Hf": 0.62, "Sn": 0.0, "Al": 0.0}, "threshold_shift_V": 0.332, "largest_force_left_eV_per_angstrom": 0.087, "dopants": {"Al": {"effective_coordination_number": 3.94, "oxygen_bond_angstrom": 1.776, "share_of_its_oxygens_on_Si": 0.4, "share_of_its_oxygens_on_Hf": 0.65}, "Sn": {"effective_coordination_number": 4.91, "oxygen_bond_angstrom": 2.026, "share_of_its_oxygens_on_Si": 0.3, "share_of_its_oxygens_on_Hf": 0.8}}, "Si_O_Si_bridges": 40, "oxygens_on_one_Si": 16, "O_O_bonds": 0}, "structure_from_the_learned_potentials": {"cell_angstrom": [10.5, 10.5, 29.0], "elements": "O O O O O Si Si O Si Si Si Si O O O O O O Si O O O Si O Si Si O Si Si O O O O O O Si O O O O Si O O O O Si Si Si O O O Si Si Si O O O O O O O Si O O O Si O O Si Si O O Hf Hf O Hf Hf O Hf O O O O O Hf O O O O Hf O O Hf Hf Hf Hf Hf O Hf O O Hf Hf O O O O O O O O Hf O O Hf O Hf O O O O O Hf O O Hf O O O O O Hf O O O O Hf O Hf O O O Hf O Sn Al Al Al O Al O O Al O O O Al O O O O O Sn O O", "tags": "111000101010110100111100010011000101110011101011010100111101110001110000212121122211121111122121111122212111222222222221211111122122211121121222111111111111111111111", "positions_angstrom": [[7.774, 0.427, 10.36], [1.352, 7.984, 9.753], [9.872, 8.81, 13.116], [3.056, 2.138, 5.439], [9.836, 2.84, 7.732], [6.588, 8.017, 8.689], [1.034, 7.447, 16.35], [6.633, 6.939, 7.485], [2.4, 9.186, 10.082], [5.746, 5.693, 6.997], [6.08, 3.519, 11.541], [9.728, 3.36, 6.178], [9.51, 8.961, 10.498], [5.613, 0.474, 12.194], [7.892, 8.933, 8.534], [3.146, 1.64, 11.284], [4.562, 0.267, 6.607], [6.863, 2.815, 7.672], [6.712, 6.682, 11.521], [0.888, 1.992, 12.41], [5.648, 2.993, 10.05], [6.385, 7.257, 10.07], [1.737, 2.535, 6.273], [1.404, 1.349, 7.349], [3.181, 6.99, 6.852], [1.858, 6.521, 9.33], [0.522, 5.616, 8.681], [4.098, 9.515, 7.473], [9.643, 7.96, 11.809], [2.54, 7.87, 15.782], [2.936, 9.624, 8.625], [5.341, 8.984, 8.362], [10.031, 4.957, 6.303], [1.51, 10.227, 10.922], [1.696, 6.51, 6.451], [1.584, 1.355, 11.094], [3.618, 8.676, 11.065], [2.828, 6.933, 12.854], [3.284, 7.019, 8.487], [5.412, 4.876, 8.358], [5.595, 4.621, 15.747], [0.69, 1.83, 9.791], [6.538, 5.084, 11.558], [1.871, 3.975, 7.041], [7.349, 2.511, 11.961], [6.883, 3.196, 6.077], [1.704, 6.002, 12.085], [0.866, 3.285, 13.41], [3.531, 8.483, 6.35], [9.399, 10.07, 15.706], [0.426, 2.668, 5.317], [3.95, 8.033, 12.507], [5.512, 3.273, 8.472], [0.095, 1.511, 8.305], [0.279, 6.758, 11.83], [5.599, 7.53, 12.492], [2.348, 5.691, 10.612], [1.638, 4.6, 12.834], [6.562, 4.777, 5.948], [7.815, 10.44, 12.989], [0.386, 0.12, 18.886], [8.734, 9.953, 9.444], [9.449, 0.382, 8.207], [4.343, 6.039, 6.272], [8.344, 2.953, 5.47], [7.19, 0.879, 11.818], [4.941, 3.227, 12.607], [3.847, 1.237, 14.356], [0.892, 5.282, 7.143], [4.426, 1.811, 6.23], [4.299, 2.592, 7.653], [5.72, 2.302, 5.382], [7.335, 1.818, 23.253], [0.382, 2.046, 19.613], [2.082, 0.674, 23.672], [0.823, 5.583, 18.902], [3.834, 1.825, 23.252], [5.331, 9.634, 20.048], [3.898, 9.655, 15.88], [2.079, 5.928, 23.68], [0.332, 3.078, 21.674], [9.082, 8.368, 23.622], [6.671, 4.816, 14.566], [7.558, 2.79, 18.091], [3.695, 3.358, 19.403], [5.587, 0.674, 23.676], [2.456, 1.687, 19.646], [5.426, 4.458, 19.813], [1.488, 2.949, 14.864], [6.341, 9.368, 13.748], [7.817, 1.95, 15.4], [0.33, 5.603, 21.865], [3.83, 7.078, 23.25], [0.399, 8.611, 19.527], [9.083, 9.736, 22.143], [3.789, 7.842, 19.573], [7.198, 8.806, 19.339], [5.132, 1.825, 19.585], [7.232, 1.822, 19.772], [9.005, 9.295, 20.077], [9.08, 5.926, 23.683], [0.331, 1.821, 23.253], [5.584, 9.739, 22.147], [2.393, 9.523, 20.052], [5.582, 5.93, 23.679], [9.927, 6.873, 19.191], [1.937, 7.079, 19.734], [10.02, 3.965, 19.085], [7.335, 0.353, 21.855], [5.582, 3.116, 23.627], [9.083, 3.113, 23.635], [2.081, 9.742, 22.144], [2.079, 8.369, 23.616], [0.331, 8.329, 21.663], [7.333, 7.075, 23.252], [0.331, 0.356, 21.857], [9.082, 4.485, 22.16], [7.342, 3.076, 21.674], [5.578, 8.37, 23.622], [0.723, 8.621, 17.453], [3.833, 8.33, 21.664], [7.09, 0.253, 18.433], [8.32, 3.682, 14.666], [1.416, 6.03, 17.055], [5.836, 7.195, 19.602], [6.49, 1.356, 16.697], [9.086, 1.604, 20.253], [7.337, 8.325, 21.666], [3.831, 5.602, 21.867], [2.123, 0.368, 16.189], [3.836, 0.356, 21.86], [5.582, 4.49, 22.157], [2.084, 3.116, 23.627], [5.425, 3.075, 16.224], [10.404, 2.091, 17.507], [2.062, 4.352, 20.054], [0.33, 7.077, 23.249], [8.182, 7.164, 11.948], [3.85, 0.296, 19.114], [9.081, 0.669, 23.673], [7.569, 8.065, 14.797], [7.334, 5.602, 21.866], [2.079, 4.489, 22.156], [3.834, 3.078, 21.67], [3.071, 2.286, 15.866], [9.331, 8.625, 14.735], [6.748, 7.374, 16.261], [4.246, 1.62, 12.642], [4.179, 9.101, 13.725], [3.697, 6.621, 16.404], [5.051, 7.785, 15.973], [10.34, 7.342, 15.335], [5.62, 5.759, 18.646], [3.795, 9.053, 17.939], [3.963, 6.242, 18.154], [4.402, 0.846, 17.133], [9.184, 3.372, 17.611], [9.816, 3.709, 13.459], [5.926, 10.258, 15.456], [3.041, 3.31, 17.547], [9.065, 4.408, 16.269], [4.119, 5.195, 15.503], [0.266, 0.169, 16.894], [7.534, 8.026, 17.631], [6.316, 5.615, 16.97]]}, "structure_after_r2SCAN": {"cell_angstrom": [10.5, 10.5, 29.0], "elements": "O O O O O Si Si O Si Si Si Si O O O O O O Si O O O Si O Si Si O Si Si O O O O O O Si O O O O Si O O O O Si Si Si O O O Si Si Si O O O O O O O Si O O O Si O O Si Si O O Hf Hf O Hf Hf O Hf O O O O O Hf O O O O Hf O O Hf Hf Hf Hf Hf O Hf O O Hf Hf O O O O O O O O Hf O O Hf O Hf O O O O O Hf O O Hf O O O O O Hf O O O O Hf O Hf O O O Hf O Sn Al Al Al O Al O O Al O O O Al O O O O O Sn O O", "tags": "111000101010110100111100010011000101110011101011010100111101110001110000212121122211121111122121111122212111222222222221211111122122211121121222111111111111111111111", "positions_angstrom": [[7.76, 0.471, 10.326], [1.306, 7.987, 9.698], [9.831, 8.861, 13.054], [3.056, 2.138, 5.439], [9.836, 2.84, 7.732], [6.588, 8.017, 8.689], [0.861, 7.57, 16.125], [6.633, 6.939, 7.485], [2.364, 9.172, 10.049], [5.746, 5.693, 6.997], [6.028, 3.535, 11.522], [9.728, 3.36, 6.178], [9.488, 8.978, 10.473], [5.555, 0.52, 12.097], [7.892, 8.933, 8.534], [3.094, 1.675, 11.192], [4.562, 0.267, 6.607], [6.863, 2.815, 7.672], [6.675, 6.686, 11.514], [0.848, 1.945, 12.402], [5.643, 2.968, 10.044], [6.368, 7.265, 10.067], [1.737, 2.535, 6.273], [1.404, 1.349, 7.349], [3.181, 6.99, 6.852], [1.85, 6.53, 9.302], [0.522, 5.616, 8.681], [4.098, 9.515, 7.473], [9.606, 7.976, 11.773], [2.339, 8.012, 15.521], [2.936, 9.624, 8.625], [5.341, 8.984, 8.362], [10.031, 4.957, 6.303], [1.5, 10.21, 10.92], [1.696, 6.51, 6.451], [1.542, 1.338, 11.072], [3.58, 8.608, 10.989], [2.76, 6.909, 12.832], [3.284, 7.019, 8.487], [5.412, 4.876, 8.358], [5.377, 4.713, 15.512], [0.642, 1.822, 9.797], [6.521, 5.085, 11.526], [1.871, 3.975, 7.041], [7.299, 2.541, 11.996], [6.883, 3.196, 6.077], [1.645, 5.993, 12.034], [0.759, 3.287, 13.324], [3.531, 8.483, 6.35], [9.162, 10.132, 15.573], [0.426, 2.668, 5.317], [3.875, 7.992, 12.44], [5.512, 3.273, 8.472], [0.095, 1.511, 8.305], [0.23, 6.765, 11.787], [5.519, 7.502, 12.455], [2.339, 5.712, 10.587], [1.558, 4.572, 12.735], [6.562, 4.777, 5.948], [7.732, 10.435, 12.932], [0.111, 0.211, 18.678], [8.721, 9.973, 9.426], [9.449, 0.382, 8.207], [4.343, 6.039, 6.272], [8.344, 2.953, 5.47], [7.15, 0.906, 11.772], [4.867, 3.243, 12.564], [3.694, 1.226, 14.227], [0.892, 5.282, 7.143], [4.426, 1.811, 6.23], [4.299, 2.592, 7.653], [5.72, 2.302, 5.382], [7.062, 1.934, 23.026], [0.093, 2.135, 19.392], [1.809, 0.791, 23.445], [0.645, 5.67, 18.611], [3.561, 1.941, 23.026], [5.047, 9.733, 19.827], [3.697, 9.736, 15.684], [1.806, 6.044, 23.453], [0.058, 3.194, 21.447], [8.809, 8.484, 23.395], [6.482, 4.923, 14.364], [7.308, 2.929, 17.86], [3.451, 3.478, 19.222], [5.313, 0.79, 23.449], [2.181, 1.808, 19.418], [5.217, 4.554, 19.616], [1.354, 3.014, 14.8], [6.197, 9.413, 13.633], [7.604, 2.047, 15.194], [0.056, 5.72, 21.639], [3.556, 7.194, 23.023], [0.137, 8.688, 19.292], [8.809, 9.852, 21.917], [3.545, 7.942, 19.355], [6.932, 8.932, 19.116], [4.861, 1.924, 19.399], [6.955, 1.996, 19.55], [8.748, 9.369, 19.851], [8.806, 6.042, 23.456], [0.058, 1.937, 23.026], [5.31, 9.855, 21.92], [2.131, 9.626, 19.826], [5.308, 6.046, 23.453], [9.727, 6.94, 18.86], [1.687, 7.171, 19.513], [9.804, 4.072, 18.819], [7.061, 0.469, 21.628], [5.308, 3.233, 23.4], [8.809, 3.229, 23.409], [1.808, 9.858, 21.917], [1.805, 8.485, 23.389], [0.058, 8.446, 21.436], [7.059, 7.191, 23.025], [0.058, 0.472, 21.631], [8.808, 4.601, 21.934], [7.068, 3.192, 21.447], [5.305, 8.487, 23.395], [0.562, 8.733, 17.237], [3.559, 8.446, 21.437], [6.835, 0.386, 18.252], [8.12, 3.74, 14.398], [1.361, 6.161, 16.796], [5.591, 7.299, 19.393], [6.286, 1.444, 16.489], [8.8, 1.717, 20.052], [7.063, 8.441, 21.439], [3.558, 5.719, 21.64], [1.943, 0.48, 16.069], [3.562, 0.472, 21.633], [5.308, 4.607, 21.931], [1.81, 3.232, 23.401], [5.168, 3.144, 15.935], [10.123, 2.168, 17.29], [1.814, 4.481, 19.844], [0.057, 7.193, 23.023], [8.141, 7.178, 11.941], [3.571, 0.405, 18.904], [8.807, 0.786, 23.447], [7.389, 8.095, 14.653], [7.06, 5.718, 21.639], [1.806, 4.605, 21.93], [3.56, 3.194, 21.444], [2.968, 2.358, 15.723], [9.128, 8.682, 14.61], [6.52, 7.415, 16.084], [4.17, 1.637, 12.551], [4.064, 9.149, 13.571], [3.42, 6.685, 16.206], [4.827, 7.842, 15.819], [10.1, 7.374, 15.216], [5.395, 5.857, 18.443], [3.554, 9.154, 17.733], [3.739, 6.323, 17.962], [4.212, 0.962, 16.944], [8.942, 3.481, 17.358], [9.713, 3.701, 13.313], [5.769, 10.302, 15.33], [2.868, 3.447, 17.367], [8.844, 4.491, 16.001], [3.909, 5.297, 15.274], [0.068, 0.277, 16.682], [7.288, 8.114, 17.441], [6.088, 5.67, 16.775]]}, "run_times": ["melt and quench of 2 cells with the learned potential PET-MAD, 64 runs (165 atoms): 2,051 to 6,573 s each on 4 vCPUs (AMD EPYC, Intel Xeon).", "r²SCAN relaxation, 127 runs (165 atoms): 98 to 1,062 s each on 16 vCPUs (AMD EPYC, Intel Xeon).", "HSE06 single point, 3 runs (165 atoms): 389 to 684 s each on 16 vCPUs (AMD EPYC)."]}